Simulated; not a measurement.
{"material": "amorphous SiO₂/largely crystalline HfO₂ with an oxide layer of 50% C and 50% Sr", "family": "dipole layers between amorphous silica and largely crystalline hafnia", "design": {"dopant": "C", "codopant": "Sr", "share": 50}, "added_cations_1e14_per_cm2": {"C": 3.63, "Sr": 3.63}, "method": "Learned potentials made this structure. NEP89 quenched the two films, and PET-MAD relaxed them, and then, with every mass set to 25 u, melted the middle of the stack at 5000 K, held it at 3200 K for 4.5 ps, cooled it to 1400 K in 9 ps and then to 100 K, and relaxed it. r²SCAN at 500 eV (PAW, Γ point, dipole correction) then relaxed it for up to 12 steps, towards 0.12 eV/Å. Atoms tagged 0 stayed where the potentials put them, and those tagged 2 moved as one body. The undoped stacks' and crystalline oxides' values were calculated beforehand in the DFT code, with the same PAW files. A threshold shift is the vacuum step of a blank, which is the same stack with a layer of HfO₂, less this stack's. In trials with C alone, no chain of bonds joined the silica to the hafnia in 12 of 16 cells. The shift of such a cell is that of two separate faces with the oxide between them, and not of a bonded gate stack. About half of the carbon was free CO₂.", "check_against_measurements": "This method missed its check: for six elements, differences between mean shifts were 0.32 V off, where 0.25 was allowed and predicting no change gives 0.44. That supports a large change's direction, and not its size. The other quantities are unchecked. No measured shift was compared for C. Measured with Sr alone, in other stacks: the most negative of five caps of unknown dose (Kirsch et al., Applied Physics Letters, 2008), whose shifts were 0.25 to 0.6 V in size (Sivasubramani et al., VLSI Symposium 2007).", "limits": "There is no silicon channel, gate metal or fixed charge, and the layer was put at the interface by hand. The potentials have no explicit long-range electrostatics. PET-MAD's energies favour large dipoles more than r²SCAN's do, so it probably exaggerates differences between layers. The slab's free faces can set its gap. The melt's height is fixed by an assumed volume for each oxide, which the added thickness mostly repeats.", "note": "This is one small glass. Its step scatters from glass to glass by 0.6 to 1.2 V, depending on the layer, so only the mean of many is a prediction. A state's shares are as the DFT code divides it among the atoms, and another division would give other shares.", "zero_of_the_shifts": "The blank only adds HfO₂ to HfO₂, which should shift nothing, yet its vacuum step lies 0.26 ± 0.05 V from that of the stack with no layer, for an unknown cause. So the zero of these shifts is unsure by about that much, and those from the blank were mostly more negative than the measured ones.", "threshold_shift_of_all_cells_V": {"mean": -0.908, "standard_error": 0.102, "cells": 125, "mean_from_the_stack_with_no_layer": -0.639}, "r2SCAN": {"vacuum_step_hafnia_less_silica_eV": -0.985, "slab_gap_eV": 4.308, "highest_filled_state_shares": {"Si": 0.0, "O": 0.96, "Hf": 0.04, "C": 0.0, "Sr": 0.0}, "lowest_empty_state_shares": {"Si": 0.43, "O": 0.53, "Hf": 0.0, "C": 0.02, "Sr": 0.02}, "threshold_shift_V": 0.133, "largest_force_left_eV_per_angstrom": 1.839, "dopants": {"C": {"effective_coordination_number": 2.63, "oxygen_bond_angstrom": 1.254, "share_of_its_oxygens_on_Si": 0.0, "share_of_its_oxygens_on_Hf": 0.55}, "Sr": {"effective_coordination_number": 5.41, "oxygen_bond_angstrom": 2.534, "share_of_its_oxygens_on_Si": 0.33, "share_of_its_oxygens_on_Hf": 0.62}}, "Si_O_Si_bridges": 45, "oxygens_on_one_Si": 6, "O_O_bonds": 0}, "structure_from_the_learned_potentials": {"cell_angstrom": [10.5, 10.5, 30.0], "elements": "Si O Si O O O O O O Si O O O O Si Si O Si O Si O O O O Si O Si Si O O Si O O Si Si Si O O O Si O Si O O O Si Si Si Si O O O O O O O O O O O Si Si O O Si O O Si O O O O O O O Hf Hf O O Hf O O O Hf O O Hf O Hf O O Hf O Hf O O Hf Hf O O Hf O O Hf O O O O Hf Hf Hf O O O O O Hf O Hf O O O O O O O O Hf Hf O O O Hf Hf Hf O O O O O O Hf Hf O O C Sr Sr O O O O C C Sr C Sr O O O O O O O", "tags": "00010100001101010001111001111001111101100101001000011001000111011110001111212111112121212121211111221211212122221112212222211211122122121222122211111111111111111111", "positions_angstrom": [[9.522, 5.212, 6.555], [1.116, 10.161, 7.766], [8.882, 2.516, 6.548], [1.492, 10.172, 11.907], [2.77, 6.05, 5.723], [8.312, 3.332, 12.756], [8.828, 3.955, 5.771], [6.67, 3.954, 9.121], [2.35, 8.626, 5.841], [1.227, 9.735, 6.176], [0.215, 7.958, 12.574], [9.579, 5.626, 12.495], [7.623, 1.512, 6.281], [4.571, 8.288, 10.208], [9.323, 7.994, 6.495], [3.564, 4.324, 9.274], [2.025, 3.406, 5.46], [4.542, 7.228, 9.006], [2.175, 1.933, 7.511], [2.737, 0.522, 11.281], [7.348, 1.576, 10.399], [0.793, 1.866, 9.685], [2.505, 2.05, 11.691], [5.944, 7.46, 8.187], [6.15, 8.318, 6.807], [4.091, 10.344, 11.88], [9.383, 7.147, 12.076], [10.052, 8.355, 9.543], [2.816, 0.333, 9.66], [8.635, 5.38, 7.923], [1.447, 2.0, 6.054], [7.153, 9.559, 10.896], [8.813, 5.292, 17.024], [7.082, 9.05, 12.453], [9.322, 4.141, 11.882], [1.409, 2.905, 10.823], [1.71, 0.561, 5.333], [4.52, 3.055, 9.781], [5.546, 8.446, 12.709], [3.375, 7.465, 6.291], [9.518, 6.581, 5.713], [9.636, 3.892, 17.003], [7.717, 8.217, 6.387], [4.339, 5.725, 9.603], [3.365, 7.484, 7.916], [2.111, 4.739, 6.436], [1.408, 8.558, 11.689], [8.258, 4.146, 8.898], [6.875, 0.624, 7.447], [3.033, 4.495, 7.732], [9.944, 7.774, 8.001], [7.283, 10.203, 13.53], [0.282, 3.366, 11.859], [5.924, 9.937, 6.9], [8.842, 2.826, 8.146], [9.539, 9.87, 10.068], [4.935, 7.755, 5.836], [0.576, 4.932, 6.935], [10.242, 9.147, 5.807], [1.093, 8.27, 10.108], [8.025, 0.066, 9.947], [6.097, 2.535, 9.634], [5.98, 1.523, 8.44], [9.218, 7.305, 10.463], [4.289, 8.71, 11.723], [8.966, 4.337, 10.309], [8.085, 7.819, 12.758], [1.67, 0.915, 8.663], [10.326, 1.927, 6.176], [8.086, 10.448, 8.293], [2.199, 4.146, 10.148], [2.882, 8.003, 12.143], [5.637, 9.045, 17.47], [10.182, 6.538, 19.02], [1.45, 4.621, 24.663], [8.658, 1.218, 17.4], [8.456, 6.066, 23.132], [9.687, 2.616, 16.014], [8.463, 8.794, 20.342], [10.214, 7.819, 20.564], [1.445, 1.169, 21.113], [1.754, 3.23, 19.712], [6.699, 2.23, 22.657], [10.338, 2.154, 20.41], [1.444, 2.177, 24.6], [0.672, 4.208, 17.457], [3.199, 3.473, 24.239], [1.474, 6.212, 21.024], [6.7, 3.48, 24.243], [9.994, 4.163, 20.145], [4.954, 9.872, 24.659], [3.254, 2.184, 20.511], [10.197, 7.473, 22.642], [3.168, 7.549, 20.419], [8.434, 1.468, 20.931], [1.515, 8.64, 20.296], [4.85, 10.318, 19.049], [5.022, 4.879, 19.411], [6.704, 10.2, 22.846], [8.456, 9.878, 24.657], [6.603, 2.262, 20.58], [3.204, 4.944, 22.847], [3.16, 5.914, 19.093], [6.827, 7.689, 20.564], [10.2, 10.199, 22.835], [5.041, 0.937, 20.928], [3.198, 2.223, 22.651], [6.904, 4.06, 19.796], [4.954, 0.814, 23.137], [10.203, 8.727, 24.225], [1.451, 0.811, 23.124], [10.192, 2.227, 22.645], [6.476, 1.229, 18.719], [6.324, 5.568, 12.134], [8.408, 6.274, 21.013], [8.452, 2.185, 24.609], [4.954, 6.062, 23.136], [6.798, 6.517, 18.924], [3.205, 8.725, 24.229], [6.714, 7.478, 22.65], [3.207, 7.471, 22.647], [3.205, 10.196, 22.838], [4.948, 4.624, 24.667], [3.605, 8.588, 18.216], [3.138, 0.671, 19.174], [1.453, 7.43, 24.595], [5.035, 8.783, 20.352], [1.208, 5.106, 19.27], [8.476, 5.174, 19.185], [8.463, 7.434, 24.607], [6.702, 4.951, 22.853], [7.072, 1.518, 16.102], [8.451, 0.818, 23.131], [1.452, 6.058, 23.128], [5.499, 2.388, 17.094], [4.946, 2.18, 24.613], [4.781, 3.546, 20.93], [4.958, 7.431, 24.605], [8.453, 4.628, 24.664], [10.202, 4.945, 22.843], [4.983, 6.288, 20.973], [6.708, 8.728, 24.235], [10.199, 3.474, 24.235], [1.454, 9.872, 24.65], [4.264, 0.959, 16.729], [5.506, 4.702, 15.903], [1.864, 1.808, 17.414], [5.417, 10.146, 15.033], [5.843, 5.645, 15.194], [4.259, 7.944, 16.132], [4.222, 3.102, 18.585], [9.339, 8.379, 15.643], [9.2, 9.432, 16.261], [5.928, 4.492, 12.299], [8.845, 1.496, 13.958], [4.453, 8.448, 17.239], [7.35, 7.11, 16.499], [4.923, 3.618, 15.491], [5.488, 3.423, 12.408], [8.653, 3.18, 18.18], [8.346, 9.573, 17.26], [10.285, 1.178, 18.66], [5.817, 4.659, 17.221], [9.814, 0.068, 15.976]]}, "structure_after_r2SCAN": {"cell_angstrom": [10.5, 10.5, 30.0], "elements": "Si O Si O O O O O O Si O O O O Si Si O Si O Si O O O O Si O Si Si O O Si O O Si Si Si O O O Si O Si O O O Si Si Si Si O O O O O O O O O O O Si Si O O Si O O Si O O O O O O O Hf Hf O O Hf O O O Hf O O Hf O Hf O O Hf O Hf O O Hf Hf O O Hf O O Hf O O O O Hf Hf Hf O O O O O Hf O Hf O O O O O O O O Hf Hf O O O Hf Hf Hf O O O O O O Hf Hf O O C Sr Sr O O O O C C Sr C Sr O O O O O O O", "tags": "00010100001101010001111001111001111101100101001000011001000111011110001111212111112121212121211111221211212122221112212222211211122122121222122211111111111111111111", "positions_angstrom": [[9.522, 5.212, 6.555], [1.116, 10.161, 7.766], [8.882, 2.516, 6.548], [1.46, 10.098, 11.899], [2.77, 6.05, 5.723], [8.237, 3.236, 12.67], [8.828, 3.955, 5.771], [6.67, 3.954, 9.121], [2.35, 8.626, 5.841], [1.227, 9.735, 6.176], [0.212, 7.845, 12.562], [9.452, 5.569, 12.52], [7.623, 1.512, 6.281], [4.534, 8.321, 10.173], [9.323, 7.994, 6.495], [3.573, 4.321, 9.289], [2.025, 3.406, 5.46], [4.542, 7.228, 9.006], [2.175, 1.933, 7.511], [2.691, 0.473, 11.295], [7.336, 1.562, 10.396], [0.786, 1.856, 9.687], [2.459, 2.001, 11.719], [5.944, 7.46, 8.187], [6.15, 8.318, 6.807], [4.037, 10.289, 11.926], [9.342, 7.094, 12.076], [10.031, 8.322, 9.553], [2.808, 0.33, 9.672], [8.635, 5.38, 7.923], [1.447, 2.0, 6.054], [7.134, 9.546, 10.892], [8.92, 5.417, 17.082], [7.048, 9.026, 12.452], [9.271, 4.086, 11.872], [1.391, 2.888, 10.838], [1.71, 0.561, 5.333], [4.555, 3.071, 9.874], [5.53, 8.37, 12.648], [3.375, 7.465, 6.291], [9.518, 6.581, 5.713], [9.702, 4.0, 17.026], [7.717, 8.217, 6.387], [4.337, 5.729, 9.606], [3.365, 7.484, 7.916], [2.111, 4.739, 6.436], [1.389, 8.481, 11.684], [8.258, 4.146, 8.898], [6.875, 0.624, 7.447], [3.033, 4.495, 7.732], [9.944, 7.774, 8.001], [7.193, 10.183, 13.525], [0.261, 3.368, 11.857], [5.924, 9.937, 6.9], [8.842, 2.826, 8.146], [9.526, 9.838, 10.075], [4.935, 7.755, 5.836], [0.576, 4.932, 6.935], [10.242, 9.147, 5.807], [1.072, 8.22, 10.101], [8.018, 0.046, 9.955], [6.116, 2.53, 9.636], [5.98, 1.523, 8.44], [9.195, 7.262, 10.46], [4.257, 8.655, 11.711], [8.975, 4.332, 10.297], [8.063, 7.803, 12.749], [1.67, 0.915, 8.663], [10.326, 1.927, 6.176], [8.086, 10.448, 8.293], [2.214, 4.108, 10.161], [2.864, 7.925, 12.115], [5.587, 9.37, 17.227], [10.306, 6.483, 19.156], [1.582, 4.513, 24.787], [8.658, 1.335, 17.475], [8.587, 5.958, 23.257], [9.701, 2.739, 16.024], [8.613, 8.737, 20.523], [10.358, 7.737, 20.711], [1.589, 1.06, 21.203], [1.862, 3.155, 19.842], [6.83, 2.122, 22.781], [10.471, 2.092, 20.531], [1.575, 2.069, 24.725], [0.739, 4.226, 17.552], [3.331, 3.365, 24.364], [1.581, 6.123, 21.156], [6.832, 3.372, 24.368], [10.088, 4.084, 20.229], [5.085, 9.764, 24.784], [3.372, 2.062, 20.588], [10.329, 7.365, 22.766], [3.29, 7.446, 20.581], [8.552, 1.403, 21.036], [1.661, 8.56, 20.451], [5.035, 10.207, 19.142], [5.109, 4.796, 19.556], [6.835, 10.092, 22.971], [8.588, 9.77, 24.782], [6.722, 2.198, 20.685], [3.335, 4.836, 22.972], [3.267, 5.86, 19.242], [6.99, 7.624, 20.734], [10.332, 10.091, 22.96], [5.179, 0.825, 21.035], [3.33, 2.115, 22.776], [7.024, 4.032, 19.966], [5.085, 0.706, 23.262], [10.335, 8.619, 24.35], [1.583, 0.703, 23.249], [10.324, 2.119, 22.77], [6.551, 1.24, 18.771], [5.614, 4.677, 12.743], [8.542, 6.2, 21.145], [8.583, 2.077, 24.733], [5.085, 5.954, 23.26], [6.991, 6.562, 19.041], [3.336, 8.617, 24.354], [6.845, 7.37, 22.775], [3.339, 7.363, 22.771], [3.337, 10.088, 22.963], [5.079, 4.516, 24.792], [3.743, 8.616, 18.256], [3.374, 0.648, 19.131], [1.584, 7.322, 24.72], [5.169, 8.666, 20.447], [1.304, 5.031, 19.384], [8.57, 5.16, 19.275], [8.595, 7.326, 24.732], [6.834, 4.843, 22.978], [7.086, 1.624, 16.162], [8.583, 0.71, 23.255], [1.584, 5.95, 23.253], [5.474, 2.502, 17.073], [5.078, 2.072, 24.738], [4.887, 3.418, 21.033], [5.09, 7.323, 24.73], [8.584, 4.52, 24.789], [10.334, 4.837, 22.968], [5.111, 6.193, 21.114], [6.84, 8.62, 24.36], [10.33, 3.366, 24.36], [1.586, 9.764, 24.775], [4.096, 1.432, 16.329], [5.511, 4.983, 16.235], [1.918, 1.858, 17.443], [5.055, 10.528, 14.653], [5.64, 6.108, 15.795], [3.871, 8.738, 15.973], [4.261, 3.104, 18.667], [9.448, 8.522, 15.706], [9.292, 9.565, 16.339], [5.5, 3.542, 13.003], [8.666, 1.526, 14.086], [4.336, 8.848, 17.106], [7.491, 7.37, 16.724], [5.119, 3.943, 15.56], [5.338, 2.388, 13.208], [8.69, 3.293, 18.189], [8.504, 9.653, 17.402], [10.31, 1.266, 18.727], [5.852, 4.702, 17.498], [9.813, 0.231, 16.017]]}, "run_times": ["melt and quench of 2 cells with the learned potential PET-MAD, 64 runs (164 atoms): 3,120 to 6,365 s each on 4 vCPUs (AMD EPYC, Intel Xeon).", "r²SCAN relaxation, 126 runs (164 atoms): 110 to 1,113 s each on 16 vCPUs (AMD EPYC, Intel Xeon).", "HSE06 single point, 4 runs (164 atoms): 417 to 576 s each on 16 vCPUs (AMD EPYC)."]}